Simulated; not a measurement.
{"formula": "Hf3ZrAl2", "space_group": "Fmm2", "property": "Bader charges", "method": {"name": "r²SCAN, with Bader's analysis of the density", "program": "our DFT code", "known_error": "In our tests on over 100 crystals, our DFT code's and VASP's mean charges of an element differed by 0.01 e in the median, and by about 0.3 e at most, in perchlorates, where our DFT code's match a calculation with all the electrons."}, "notes": ["Sites are numbered by element in the order of the structure's list, and are given only where an element's atoms differ by 0.05 e or more.", "A Bader charge is not an oxidation state: in a salt it's usually smaller, and in an alloy it also counts how the atoms share the space.", "Our own script averages the atoms' charges, and gives any maximum of the density on a bond between two like atoms of a non-metal or metalloid to those atoms.", "Electrons between the atoms, as in an electride, count as an atom's unless the density has a maximum there.", "The values leave out spin–orbit coupling."], "values": {"mean_charges_e": {"Hf": 0.59, "Zr": 0.89, "Al": -1.33}, "charges_of_unlike_sites_e": {"Hf1": 0.53, "Hf2": 0.62}, "mean_basin_volumes_Å3": {"Hf": 20.3, "Zr": 18.2, "Al": 21.8}}, "structure": {"cell": {"a": 5.278, "b": 9.65, "c": 9.628}, "sites": [["Hf", "4a", 0, 0, 0], ["Hf", "8c", 0, 0.1526, 0.3509], ["Zr", "4a", 0, 0, 0.6989], ["Al", "8b", 0.25, 0.25, 0.1004]], "relaxed_in": "r²SCAN", "starting_structure": "a calculated one from the Open Quantum Materials Database"}, "ground_state": {"method": "r²SCAN", "program": "our DFT code", "energy_above_hull_meV_per_atom": 53, "magnetic_order": "none"}, "run_times": {"this_property": ["Our DFT code, r²SCAN single point with Bader charges (6 atoms, 768 k-points): 28 s on 4 vCPUs (AMD EPYC)."]}}